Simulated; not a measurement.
{"formula": "Bi3GeS6", "space_group": "Cmc2_1", "property": "surface energy and work function", "of": {"face": "(1 3 0)", "termination": "S, with Bi at 0.27 Å and S at 0.41 Å beneath it as cut"}, "method": {"name": "r²SCAN+rVV10 on a slab", "program": "dft"}, "notes": ["The cut breaks 13.5 Bi–S (2.72 to 3.15 Å) bonds per nm², for the two new faces together.", "The slab is bare and stoichiometric. A learned potential (PET-OMat) chose its cut and starting positions, from which r²SCAN+rVV10 relaxed it.", "The values leave out spin–orbit coupling."], "caution": "Some of these results are doubtful; see the notes after them.", "values": {"surface_energy_J_per_m2": null, "work_function_eV": null}, "structure": {"cell": {"a": 11.039, "b": 13.769, "c": 6.585}, "sites": [["Bi", "4a", 0, 0.0979, 0], ["Bi", "8b", 0.1899, 0.4015, 0.0933], ["Ge", "4a", 0, 0.3005, 0.626], ["S", "4a", 0, 0.279, 0.2929], ["S", "4a", 0, 0.4538, 0.7447], ["S", "8b", 0.1603, 0.0275, 0.3008], ["S", "8b", 0.1632, 0.2348, 0.7847]], "relaxed_in": "r²SCAN+rVV10", "starting_structure": "a calculated one from the Alexandria database", "slab": {"atoms": 60, "thickness_A": 12.7, "surface_cell": {"a": 6.58, "b": 17.93, "gamma": 90.0}}}, "ground_state": {"method": "r²SCAN+rVV10", "program": "dft", "energy_above_hull_meV_per_atom": 100, "magnetic_order": "none"}, "notes_on_the_results": {"notes": ["More than 3.5 Å below the face, neighbouring atoms move 0.5 Å against each other as the slab relaxes, so it may no longer be a piece of this crystal. So its figures are unreliable, and none is given as a value.", "The remaining notes are on the crystal's structure and ground state.", "Spin–orbit coupling takes the ground state's density of states at the Fermi level from 0.42 to 0.27 per eV per atom."], "on_the_method": {"known_error": "None applies, since it gives no value."}}, "run_times": {"this_property": ["The learned potential PET-OMat, first guess at the structure, which DFT may not use (20 atoms): 10 s on 4 vCPUs (Intel Xeon).", "The learned potential PET-OMat, screening and relaxations of candidate slabs, 3 runs (at most 112 atoms): from 69 s (1 face) to 5.2 min (13 faces) on 16 vCPUs, summing to 9.8 min.", "r²SCAN+rVV10 relaxation in a fixed cell (60 atoms, 18 k-points, cell with vacuum, 13 steps): 3.6 min on 16 vCPUs (Intel Xeon 6975P-C).", "r²SCAN+rVV10 single point (60 atoms, 36 k-points, cell with vacuum): 2.5 min on 16 vCPUs (AMD EPYC).", "r²SCAN+rVV10 single point (20 atoms, 576 k-points): 2.5 min on 4 vCPUs (AMD EPYC 9R45).", "r²SCAN+rVV10 relaxation in a fixed cell, 4 runs (40 atoms, cell with vacuum): from 96 s (24 k-points, 9 steps) to 2.7 min (30 k-points, 17 steps) on 16 vCPUs (AMD EPYC), summing to 8.5 min.", "r²SCAN+rVV10 single point, 6 runs: from 37 s (20 atoms, 450 k-points) to 62 s (40 atoms, 45 k-points, cell with vacuum) on 16 vCPUs (AMD EPYC), summing to 5.5 min.", "r²SCAN+rVV10 single point with band energies, 2 runs (40 atoms, cell with vacuum): 70 s (45 k-points, bands at 14 k-points) and 85 s (63 k-points, bands at 16 k-points) on 16 vCPUs (AMD EPYC).", "Together these used 8.9 vCPU-hours.", "These runs were for 5 cuts of its faces together."]}}